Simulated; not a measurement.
{"formula": "BiMn2O2(PO4)", "space_group": "Pnma", "property": "lattice thermal conductivity", "of": {"temperature_K": 600}, "method": {"name": "the phonons' Boltzmann equation with three-phonon, four-phonon and isotope scattering but none by spins, and wave-like tunnelling between branches, on forces from r²SCAN+U", "program": "The DFT code, phono3py 4.13 and FourPhonon 1.3, with our own scripts for the force constants", "known_error": "In our tests near 300 K, some in PBEsol, crystals that were too anharmonic for this method or had imaginary modes came out at 0.3 to 4 times the measured value."}, "notes": ["The crystal is taken as perfectly ordered, and any mixing of its elements on one kind of site, as in a solid solution, would usually lower the conductivity, and greatly if their masses differ widely.", "The forces are those of the antiferromagnetic state that was calculated, at 0 K. Heat that the spins carry is left out, and so is their scattering of phonons. That scattering would lower the lattice's part, above all where the spins are disordered. In our test at 300 K, MnF₂, MnO and MnTe, and NiO and Fe₂O₃ with a U, came out at 0.7 to 1.4 times their measured conductivities, but Cr₂O₃ at 3.4 times.", "An element's sites are numbered in the order in which the structure lists them.", "Wavevectors q are in the reciprocal axes of the conventional cell.", "The vibrations are calculated without spin–orbit coupling, which can shift them with such heavy atoms.", "The remaining notes are on the crystal's structure and ground state.", "In our tests on oxides, the gap in r²SCAN with a U missed measured ones by 0.5 eV on average, and was about as often too wide as too narrow.", "With spin–orbit coupling a gap in r²SCAN+U is usually too narrow, so it needn't be nearer the real one than the gap without.", "r²SCAN+U can choose the wrong magnetic order, or give one to a crystal that really has none."], "caution": "Some of these results are doubtful; see the notes after them.", "structure": {"cell": {"a": 12.091, "b": 5.389, "c": 8.109}, "sites": [["Bi", "4c", 0.0947, 0.25, 0.0123], ["Mn", "4c", 0.3982, 0.25, 0.1902], ["Mn", "4c", 0.4017, 0.25, 0.7931], ["P", "4c", 0.1974, 0.25, 0.4685], ["O", "4c", 0.2394, 0.25, 0.2891], ["O", "4c", 0.294, 0.25, 0.5902], ["O", "8d", 0.0057, 0.5027, 0.8341], ["O", "8d", 0.1263, 0.013, 0.492]], "relaxed_in": "r²SCAN+U (U = 1.7 eV on Mn)", "starting_structure": "a calculated one from the Materials Project"}, "values": {"conductivity_W_per_m_K": null}, "ground_state": {"method": "r²SCAN+U", "program": "dft", "energy_above_hull_meV_per_atom": 0, "magnetic_order": "antiferromagnetic"}, "notes_on_the_results": {"notes": ["The conductivity isn't settled, since the calculation gives its phonons a mean width of 12.7% of their frequencies, which is too wide for the method, whose limit is 8%. That width may be the method's error, since the crystal has stiff bonds, with phonons up to 1114 cm⁻¹, and where such bonds swing, as in a molecular ion, this method can overstate four-phonon scattering. Without four-phonon scattering, whose calculated rates are unsure once they are so high, the mean width would be 6.0%. The fitted force constants give no imaginary phonon.", "The solution itself came to 1.16 W/(m K), as a mean over directions. That and the figures below may be far off, and count as no values. In our tests, crystals that were too anharmonic mostly came out at 0.4 to 0.9 times their measured conductivities, but CuI at 4 times. The force constants were fitted to the forces in 36 randomly displaced supercells, with Born charges found by perturbation theory with PBEsol+U, on the crystal as relaxed in that, with a U of 3.9 eV on Mn.", "By direction, the solution came to 0.78 W/(m K) along a, 1.67 along b and 1.02 along c.", "The heat capacity is 2.84 MJ/(m³ K). In displacements as large as classical thermal motion's, the cubic forces are 21% of the harmonic ones. The strongest bonds set that figure, which says little of a loosely held atom. Over all the modes, most of which carry little heat, the phonons' widths are on average 12.7% of their frequencies, and would be 6.0% without four-phonon scattering. Four-phonon collisions make 35% of the scattering of those that carry the heat.", "Half of the heat is carried by phonons below 56 cm⁻¹, and nine tenths below 441, in a spectrum that reaches 1114 and whose widest gap runs from 618 to 941. Half is carried by free paths of over 1.4 nm, in modes that hold 2.0% of the heat capacity. Half is carried by phonons that are faster than 2.0 km/s, and half by those that live longer than 1.0 ps. These medians follow whichever modes still carry the heat, so more scattering can raise them. Those figures are of the mean over directions. In the worst one, half of the heat is carried by modes that hold 0.11% of the heat capacity, and the carriers' velocities have a median component that way of 1.8 km/s, and their lifetimes a median of 2.8 ps. In the best, those are 3.1%, 1.9 km/s and 0.33 ps.", "By frequency, in steps of 100 cm⁻¹ from zero, the shares of the heat are 60, 14, 5, 7, 7 and 4%, with 3% above 600. By branch, counted from the lowest at each wavevector, the first 6 carry 11, 15, 6, 17, 2 and 1%, and the other 114 together 47%.", "These are the 8 modes with the largest shares of the heat on this mesh of 105 wavevectors, each with its number of equivalent wavevectors, its frequency, speed and lifetime, and their joint share: branch 4 at q = (0, 0, 1/5), ×2, 43 cm⁻¹, 4.8 km/s, 6.3 ps, 8.2%; branch 2 at q = (0, 1/7, 0), ×2, 23 cm⁻¹, 2.5 km/s, 9.3 ps, 3.8%; branch 2 at q = (1/3, 0, 0), ×2, 22 cm⁻¹, 2.4 km/s, 8.8 ps, 3.6%; branch 4 at q = (1/3, 0, 0), ×2, 38 cm⁻¹, 3.7 km/s, 3.2 ps, 3.0%; branch 1 at q = (0, 1/7, 1/5), ×4, 25 cm⁻¹, 1.9 km/s, 6.3 ps, 2.3%; branch 1 at q = (0, 0, 1/5), ×2, 18 cm⁻¹, 2.3 km/s, 7.1 ps, 2.0%; branch 1 at q = (0, 1/7, 0), ×2, 18 cm⁻¹, 1.9 km/s, 8.6 ps, 2.0%; branch 2 at q = (1/3, 1/7, 0), ×4, 32 cm⁻¹, 2.4 km/s, 2.8 ps, 1.8%. The modes nearest Γ also stand for the longer waves that the mesh misses, so their shares, and those of the lowest frequencies, depend on the mesh. The four-phonon rates are sampled at random, so the lifetime and share of a mode that is scattered mostly that way can be far off.", "It would be 40% higher without four-phonon scattering, the same with one isotope of each element, and the same by relaxation times, which treat every collision as resisting the flow. Tunnelling between modes gives 61% of it, or 0.71 W/(m K), which is left out of the shares of the heat above. Our own correction for the longest sound waves, which phono3py's mesh samples poorly, gives 5% of the conductivity. In grains of 100 nm, whose walls scatter every phonon, it is 1.13 W/(m K), or 97% as much. That includes 0.71 W/(m K) of tunnelling, which was calculated again with the walls' scattering added to the modes' widths. Of the heat in those grains, tunnelling aside, half is carried below 67 cm⁻¹ and nine tenths below 448, and the lowest three branches carry 31%. With tunnelling, the conductivity within such a grain is 0.76 W/(m K) along a, 1.64 along b and 0.98 along c. Tunnelling isn't calculated again for the mean values without four-phonon scattering and with one isotope of each element, but is held at 0.71 W/(m K).", "By the fitted force constants, the lowest optical mode at Γ is 31 cm⁻¹, moving the atoms mostly along b, with 56% of its kinetic energy on Bi, 22% on O (16% on O4) and 20% on Mn (12% on Mn2); and the lowest mode of the waves that double the cell, at q = (1/2, 0, 0), is 24 cm⁻¹, moving the atoms mostly along b, with 56% of its kinetic energy on Bi, 22% on Mn (12% on Mn2) and 19% on O (11% on O4). Under 40 cm⁻¹ the fit can be off by tens of cm⁻¹, and can hide a weak instability. A mode can be low because its atoms are heavy, so these shares needn't show which atom is held most loosely.", "At 600 K its phonons are strongly damped. Heat then also shifts their frequencies, which is left out, and can change the value by a third or more. The widths and the four-phonon share may be too high, and the conductivity too low, since the crystal has stiff bonds, with phonons up to 1114 cm⁻¹, and where such bonds swing, as in a molecular ion, this method can overstate four-phonon scattering.", "A separate calculation of its harmonic spectrum, by frozen waves, found no imaginary mode at its own wavevectors.", "The remaining notes are on the crystal's structure and ground state.", "The ground state's band edges weren't searched for again with spin–orbit coupling, so its gap with that may be too wide."]}, "run_times": {"this_property": ["Drawing of randomly displaced supercells: 3 s on 4 vCPUs (Intel Xeon).", "r²SCAN+U single point, 40 runs (spin-polarised): from 19 s (120 atoms, 2 k-points) to 3.3 min (200 atoms, 6 k-points) on 16 vCPUs (AMD EPYC), summing to 38 min.", "PBEsol+U single point, 2 runs (40 atoms, spin-polarised): 14 s (24 k-points) and 39 s (105 k-points) on 16 vCPUs (AMD EPYC).", "PBEsol+U relaxation (40 atoms, 24 k-points, spin-polarised, 6 steps): 35 s on 16 vCPUs (AMD EPYC).", "PBEsol+U single point with band energies, 3 runs (40 atoms, 105 k-points, spin-polarised): from 48 s (bands at 21 k-points) to 89 s (bands at 73 k-points) on 16 vCPUs (AMD EPYC), summing to 3.2 min.", "PBEsol+U DFPT permittivity and Born charges with their ground state (40 atoms, 36 k-points, further k-points of its own for the field's response, spin-polarised): 3.5 min on 16 vCPUs (AMD EPYC).", "phono3py and FourPhonon, phonon Boltzmann transport with three-phonon scattering and randomly sampled four-phonon processes, after a fit of force constants to given forces (40 atoms, 105 three-phonon q-points): 8.6 min on 16 vCPUs (AMD EPYC).", "Together these used 15 vCPU-hours."]}}